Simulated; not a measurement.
{"formula": "Ba2SrCaNi", "space_group": "P4/mmm", "property": "magnetic ground state among collinear orders", "method": {"name": "r²SCAN", "program": "dft", "known_error": "On metals with no moment on V to Ni or in an f shell in our tests, it told rightly whether a magnet has a net moment or is an antiferromagnet in 4 of 7, gave moments to 7 of 18 that have no magnetic order, and made weak magnets' moments several times too large. Its competing phases and elements may have used any of our builds. Put on one zero, their energies agreed within 0.13 meV per atom in nine of ten, but about one magnetic run in fifty ended in another state."}, "notes": ["The moments are spins alone, and a site's is that within a sphere whose radius is about 0.4 of its atom's shortest bond."], "caution": "Some of these results are doubtful; see the notes after them.", "values": {"magnetic_order": "antiferromagnetic", "kind_of_order_is_decided_in_this_method": true, "net_moment_μB_per_formula_unit": 0.0, "site_moments_μB": {"Sr": [0.09, -0.09]}}, "structure": {"cell": {"a": 6.154, "c": 5.889}, "sites": [["Ba", "2e", 0, 0.5, 0.5], ["Sr", "1a", 0, 0, 0], ["Ca", "1c", 0.5, 0.5, 0], ["Ni", "1d", 0.5, 0.5, 0.5]], "relaxed_in": "r²SCAN", "starting_structure": "a calculated one from the Alexandria database"}, "ground_state": {"method": "r²SCAN", "program": "dft", "energy_above_hull_meV_per_atom": 101}, "notes_on_the_results": {"notes": ["By their coarse meshes of k-points, the list's energies can be several meV off.", "Spins are parallel out to 5.89 Å, and opposed in all of the Sr–Sr pairs at 6.15 Å and in all at 8.52 Å. The spins form alternating (110) layers, 4.4 Å apart. Only some starts reach its moments, and DFT often gives such a metal moments that the real one lacks, so this one's may not be real.", "This is the lowest state found from seven collinear starts. The list's distances and energies, per Sr, are from rougher runs with fewer k-points, on the structure relaxed from parallel spins. With the two compared states relaxed and with the full k-points, this state lies 13.4 meV per Sr below the state without moments."]}}